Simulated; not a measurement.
{"material": "amorphous SiO₂/largely crystalline HfO₂ with an oxide layer of Ac", "family": "dipole layers between amorphous silica and largely crystalline hafnia", "design": {"dopant": "Ac", "codopant": null, "share": 50}, "added_cations_1e14_per_cm2": {"Ac": 7.26}, "method": "Learned potentials made this structure. NEP89 quenched the two films, and PET-MAD relaxed them, and then, with every mass set to 25 u, melted the middle of the stack at 5000 K, held it at 3200 K for 4.5 ps, cooled it to 1400 K in 9 ps and then to 100 K, and relaxed it. r²SCAN at 500 eV (PAW, Γ point, dipole correction) then relaxed it for up to 12 steps, towards 0.12 eV/Å. Atoms tagged 0 stayed where the potentials put them, and those tagged 2 moved as one body. The undoped stacks' and crystalline oxides' values were calculated beforehand in the DFT code, with the same PAW files. A threshold shift is the vacuum step of a blank, which is the same stack with a layer of HfO₂, less this stack's.", "check_against_measurements": "This method missed its check: for six elements, differences between mean shifts were 0.32 V off, where 0.25 was allowed and predicting no change gives 0.44. That supports a large change's direction, and not its size. The other quantities are unchecked. No measured shift was compared for Ac.", "limits": "There is no silicon channel, gate metal or fixed charge, and the layer was put at the interface by hand. The potentials have no explicit long-range electrostatics. PET-MAD's energies favour large dipoles more than r²SCAN's do, so it probably exaggerates differences between layers. The slab's free faces can set its gap. The melt's height is fixed by an assumed volume for each oxide, which the added thickness mostly repeats.", "note": "This is one small glass. Its step scatters from glass to glass by 0.6 to 1.2 V, depending on the layer, so only the mean of many is a prediction. A state's shares are as the DFT code divides it among the atoms, and another division would give other shares.", "zero_of_the_shifts": "The blank only adds HfO₂ to HfO₂, which should shift nothing, yet its vacuum step lies 0.26 ± 0.05 V from that of the stack with no layer, for an unknown cause. So the zero of these shifts is unsure by about that much, and those from the blank were mostly more negative than the measured ones.", "threshold_shift_of_all_cells_V": {"mean": -0.705, "standard_error": 0.076, "cells": 128, "mean_from_the_stack_with_no_layer": -0.44}, "r2SCAN": {"vacuum_step_hafnia_less_silica_eV": -2.169, "slab_gap_eV": 3.12, "highest_filled_state_shares": {"O": 0.96, "Si": 0.02, "Hf": 0.0, "Ac": 0.02}, "lowest_empty_state_shares": {"O": 0.39, "Si": 0.0, "Hf": 0.61, "Ac": 0.0}, "threshold_shift_V": 0.755, "largest_force_left_eV_per_angstrom": 0.306, "dopants": {"Ac": {"effective_coordination_number": 5.88, "oxygen_bond_angstrom": 2.557, "share_of_its_oxygens_on_Si": 0.61, "share_of_its_oxygens_on_Hf": 0.42}}, "Si_O_Si_bridges": 40, "oxygens_on_one_Si": 16, "O_O_bonds": 0}, "structure_from_the_learned_potentials": {"cell_angstrom": [10.5, 10.5, 30.0], "elements": "O O O O O Si Si O Si Si Si O Si Si O O O Si O Si Si O O Si Si Si O O O O O Si O O O O O O O O Si O O O Si O O O O O O O O Si O O O Si Si O Si Si Si O Si O Si O O O O O Hf O O O Hf O Hf O O O O O O O Hf O O O Hf Hf O O O O Hf O O O O O O Hf Hf O Hf O Hf O O Hf O O Hf Hf O O Hf O Hf O Hf O Hf O Hf O O Hf O Hf O O Hf O O O O O O O Hf Hf Ac O O O O O Ac O Ac O Ac O Ac O Ac O Ac Ac O O", "tags": "10101100000011110010110100110001001100111010000101011100101101001011011021122222121211221221222121211111111222211122211221121112221212122121121111111111111111111111", "positions_angstrom": [[2.35, 8.791, 10.892], [6.463, 9.793, 5.297], [8.188, 2.934, 12.521], [7.145, 3.904, 5.678], [5.63, 8.052, 11.892], [9.526, 0.718, 9.118], [5.062, 9.721, 6.135], [4.737, 3.018, 6.221], [2.286, 0.317, 6.215], [1.471, 7.931, 7.484], [6.609, 5.971, 8.57], [3.157, 4.156, 7.951], [1.888, 5.841, 15.96], [1.636, 7.342, 10.462], [1.072, 7.851, 9.046], [0.976, 6.436, 17.243], [5.326, 6.929, 8.196], [5.747, 4.28, 6.413], [3.83, 6.341, 12.628], [3.699, 2.698, 7.411], [1.46, 10.233, 10.805], [4.475, 2.034, 11.507], [3.79, 0.089, 5.579], [7.554, 2.249, 13.846], [8.681, 3.822, 6.246], [6.807, 9.943, 8.565], [0.068, 10.236, 9.921], [3.595, 0.685, 13.69], [4.597, 8.189, 6.026], [6.177, 4.528, 7.964], [0.676, 4.201, 8.59], [3.627, 1.993, 10.125], [8.748, 3.639, 7.866], [8.982, 10.395, 5.358], [0.847, 6.958, 11.807], [0.35, 3.029, 12.399], [1.889, 9.407, 6.927], [8.011, 6.479, 7.85], [9.855, 2.156, 9.758], [7.888, 0.527, 9.212], [2.169, 4.472, 9.185], [4.516, 2.015, 8.63], [6.063, 1.708, 13.537], [9.978, 0.842, 7.574], [9.97, 1.032, 5.958], [5.452, 10.163, 7.674], [8.366, 7.775, 5.535], [2.679, 3.361, 10.285], [2.732, 6.909, 7.232], [1.065, 10.411, 12.366], [0.962, 0.732, 5.351], [8.049, 6.909, 15.506], [2.562, 0.762, 10.166], [5.268, 6.969, 13.043], [9.45, 2.54, 5.599], [2.49, 1.681, 7.088], [6.779, 6.307, 10.142], [7.912, 9.303, 5.876], [6.834, 7.83, 10.817], [6.42, 8.968, 9.749], [9.066, 6.73, 6.59], [9.47, 3.859, 12.103], [4.341, 6.862, 6.886], [4.889, 5.607, 5.981], [4.48, 1.917, 13.176], [9.337, 5.275, 5.908], [9.742, 3.646, 9.161], [8.53, 1.027, 14.376], [0.046, 7.358, 6.92], [2.333, 5.869, 10.03], [9.342, 4.426, 10.545], [7.828, 9.237, 7.51], [9.605, 9.388, 23.163], [6.393, 7.32, 20.019], [9.381, 4.05, 18.867], [0.218, 0.638, 22.883], [6.936, 7.637, 24.254], [5.785, 2.388, 24.693], [4.345, 2.386, 23.173], [2.977, 9.379, 24.635], [9.493, 9.302, 21.064], [0.533, 5.888, 24.699], [4.116, 2.501, 20.962], [5.785, 5.891, 24.693], [9.598, 5.109, 13.103], [9.134, 7.348, 18.701], [6.937, 4.138, 24.259], [2.976, 5.882, 24.647], [2.014, 1.153, 18.472], [0.218, 4.136, 22.886], [9.602, 2.388, 23.166], [2.772, 7.724, 20.615], [2.94, 0.636, 22.688], [5.465, 4.136, 22.877], [2.976, 2.378, 24.652], [3.993, 7.69, 18.97], [9.604, 5.888, 23.162], [1.431, 4.08, 18.725], [0.533, 2.385, 24.703], [6.452, 9.346, 17.604], [6.405, 4.419, 19.872], [4.584, 0.606, 19.23], [3.435, 5.468, 16.412], [5.406, 2.562, 19.275], [7.818, 7.894, 17.143], [7.096, 9.655, 20.341], [0.107, 5.709, 18.9], [5.466, 7.634, 22.868], [4.348, 5.884, 23.172], [2.943, 7.624, 22.687], [8.224, 2.391, 24.631], [8.252, 7.762, 20.582], [4.133, 9.342, 21.059], [4.01, 4.154, 18.938], [1.685, 7.633, 24.272], [1.683, 4.133, 24.279], [8.193, 4.138, 22.674], [6.331, 6.346, 17.544], [5.183, 5.937, 19.111], [8.193, 0.642, 22.674], [6.934, 0.638, 24.256], [9.148, 5.846, 20.88], [2.827, 0.656, 20.396], [8.224, 9.388, 24.624], [2.682, 4.11, 20.515], [9.431, 2.404, 21.034], [8.496, 0.565, 20.593], [2.94, 4.125, 22.695], [0.534, 9.385, 24.7], [4.35, 9.384, 23.165], [1.428, 4.348, 15.399], [1.685, 0.634, 24.274], [1.465, 10.017, 15.365], [0.221, 7.638, 22.878], [8.221, 3.981, 20.526], [5.785, 9.388, 24.686], [8.225, 5.892, 24.626], [4.002, 5.865, 20.977], [8.195, 7.636, 22.671], [7.295, 2.007, 19.667], [1.67, 6.87, 14.724], [5.463, 0.638, 22.871], [0.326, 2.302, 18.858], [5.424, 9.224, 19.328], [9.296, 7.319, 13.365], [4.962, 7.728, 14.456], [8.251, 8.043, 11.505], [10.446, 1.902, 16.881], [7.487, 3.189, 15.174], [9.627, 0.608, 18.966], [2.898, 8.873, 13.699], [9.029, 9.45, 16.663], [7.961, 1.169, 16.835], [3.879, 3.234, 13.979], [6.157, 5.218, 15.386], [1.464, 6.126, 20.308], [3.11, 3.041, 16.622], [1.598, 2.335, 20.644], [0.762, 9.56, 17.514], [6.505, 5.948, 13.233], [0.435, 1.324, 14.17], [2.064, 4.877, 12.862], [1.793, 9.372, 20.006], [5.468, 2.569, 17.311]]}, "structure_after_r2SCAN": {"cell_angstrom": [10.5, 10.5, 30.0], "elements": "O O O O O Si Si O Si Si Si O Si Si O O O Si O Si Si O O Si Si Si O O O O O Si O O O O O O O O Si O O O Si O O O O O O O O Si O O O Si Si O Si Si Si O Si O Si O O O O O Hf O O O Hf O Hf O O O O O O O Hf O O O Hf Hf O O O O Hf O O O O O O Hf Hf O Hf O Hf O O Hf O O Hf Hf O O Hf O Hf O Hf O Hf O Hf O O Hf O Hf O O Hf O O O O O O O Hf Hf Ac O O O O O Ac O Ac O Ac O Ac O Ac O Ac Ac O O", "tags": "10101100000011110010110100110001001100111010000101011100101101001011011021122222121211221221222121211111111222211122211221121112221212122121121111111111111111111111", "positions_angstrom": [[2.502, 8.735, 10.681], [6.463, 9.793, 5.297], [8.392, 2.707, 12.438], [7.145, 3.904, 5.678], [5.672, 8.072, 11.872], [9.537, 0.674, 9.114], [5.062, 9.721, 6.135], [4.737, 3.018, 6.221], [2.286, 0.317, 6.215], [1.471, 7.931, 7.484], [6.609, 5.971, 8.57], [3.157, 4.156, 7.951], [2.231, 5.415, 16.013], [1.707, 7.299, 10.435], [1.038, 7.754, 9.04], [1.153, 5.924, 17.199], [5.326, 6.929, 8.196], [5.747, 4.28, 6.413], [4.043, 6.206, 12.639], [3.699, 2.698, 7.411], [1.546, 10.138, 10.635], [4.342, 1.744, 11.438], [3.79, 0.089, 5.579], [7.678, 1.738, 13.528], [8.681, 3.822, 6.246], [6.807, 9.943, 8.565], [0.078, 10.155, 9.871], [3.673, 0.73, 13.918], [4.597, 8.189, 6.026], [6.177, 4.528, 7.964], [0.676, 4.201, 8.59], [3.575, 1.903, 10.038], [8.748, 3.639, 7.866], [8.982, 10.395, 5.358], [1.042, 7.024, 11.879], [0.52, 2.908, 12.231], [1.889, 9.407, 6.927], [8.011, 6.479, 7.85], [9.895, 2.115, 9.729], [7.897, 0.511, 9.221], [2.17, 4.426, 9.188], [4.516, 2.015, 8.63], [6.178, 1.329, 13.102], [9.978, 0.842, 7.574], [9.97, 1.032, 5.958], [5.452, 10.163, 7.674], [8.366, 7.775, 5.535], [2.685, 3.291, 10.26], [2.732, 6.909, 7.232], [1.329, 10.332, 12.205], [0.962, 0.732, 5.351], [8.242, 6.088, 15.279], [2.519, 0.693, 9.873], [5.462, 6.921, 13.018], [9.45, 2.54, 5.599], [2.49, 1.681, 7.088], [6.769, 6.303, 10.132], [7.912, 9.303, 5.876], [6.851, 7.841, 10.771], [6.373, 8.962, 9.714], [9.066, 6.73, 6.59], [9.624, 3.726, 12.036], [4.341, 6.862, 6.886], [4.889, 5.607, 5.981], [4.6, 1.746, 13.057], [9.337, 5.275, 5.908], [9.752, 3.609, 9.145], [8.548, 0.406, 13.891], [0.046, 7.358, 6.92], [2.36, 5.807, 10.042], [9.348, 4.368, 10.525], [7.828, 9.237, 7.51], [9.546, 8.644, 22.686], [6.305, 6.611, 19.441], [9.279, 3.373, 18.435], [0.158, -0.106, 22.407], [6.877, 6.893, 23.777], [5.726, 1.644, 24.217], [4.286, 1.642, 22.697], [2.918, 8.635, 24.159], [9.426, 8.559, 20.608], [0.474, 5.144, 24.222], [4.085, 1.719, 20.562], [5.726, 5.147, 24.217], [9.825, 4.972, 13.021], [9.101, 6.692, 18.308], [6.878, 3.394, 23.782], [2.916, 5.138, 24.17], [1.938, 0.44, 18.011], [0.159, 3.392, 22.41], [9.543, 1.644, 22.689], [2.719, 6.984, 20.13], [2.88, -0.108, 22.212], [5.406, 3.392, 22.401], [2.917, 1.634, 24.176], [3.914, 7.03, 18.489], [9.544, 5.144, 22.685], [1.311, 3.409, 18.39], [0.474, 1.641, 24.226], [6.467, 8.719, 17.232], [6.302, 3.705, 19.321], [4.497, -0.133, 18.777], [3.715, 5.008, 16.626], [5.349, 1.822, 18.866], [7.783, 7.17, 16.772], [7.012, 8.936, 19.986], [0.029, 5.02, 18.617], [5.407, 6.89, 22.391], [4.289, 5.14, 22.696], [2.884, 6.88, 22.211], [8.165, 1.647, 24.154], [8.116, 7.041, 20.116], [4.073, 8.586, 20.619], [3.893, 3.266, 18.501], [1.626, 6.889, 23.796], [1.624, 3.389, 23.802], [8.134, 3.394, 22.198], [6.359, 5.608, 17.085], [4.966, 5.191, 18.409], [8.134, -0.102, 22.197], [6.874, -0.106, 23.78], [9.066, 5.12, 20.437], [2.754, -0.076, 19.91], [8.165, 8.644, 24.147], [2.603, 3.378, 20.064], [9.378, 1.668, 20.572], [8.469, -0.179, 20.11], [2.881, 3.381, 22.218], [0.475, 8.641, 24.224], [4.291, 8.64, 22.688], [1.803, 4.001, 15.267], [1.626, -0.11, 23.798], [1.487, 9.709, 15.077], [0.162, 6.894, 22.402], [8.095, 3.234, 20.018], [5.726, 8.644, 24.21], [8.166, 5.148, 24.149], [3.954, 5.134, 20.448], [8.136, 6.892, 22.195], [7.232, 1.283, 19.297], [2.134, 6.59, 14.896], [5.404, -0.106, 22.395], [0.257, 1.612, 18.38], [5.383, 8.493, 18.879], [9.165, 7.192, 13.277], [5.217, 7.668, 14.43], [8.297, 8.083, 11.356], [10.346, 1.4, 16.462], [7.6, 2.506, 14.958], [9.546, -0.119, 18.448], [3.018, 8.672, 13.532], [8.991, 8.658, 16.061], [7.841, 0.399, 16.403], [4.316, 3.194, 13.779], [6.312, 4.57, 14.888], [1.378, 5.365, 20.054], [3.232, 2.163, 16.116], [1.559, 1.589, 20.213], [0.728, 8.772, 17.059], [6.776, 5.978, 13.016], [0.386, 1.107, 13.956], [2.148, 4.813, 12.814], [1.726, 8.641, 19.565], [5.497, 1.753, 16.904]]}, "run_times": ["melt and quench of 2 cells with the learned potential PET-MAD, 64 runs (164 atoms): 2,915 to 5,634 s each on 4 vCPUs (AMD EPYC, Intel Xeon).", "r²SCAN relaxation, 128 runs (164 atoms): 361 to 2,056 s each on 16 vCPUs (AMD EPYC, Intel Xeon).", "HSE06 single point, 4 runs (164 atoms): 862 to 1,192 s each on 16 vCPUs (AMD EPYC)."]}